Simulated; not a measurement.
{"formula": "Ag2TeSeS2", "space_group": "Cc", "property": "electronic permittivity and Born charges", "method": {"name": "HSE06 perturbation theory, with the ions held, on the structure from r²SCAN+rVV10", "program": "dft", "known_error": "In our tests of HSE06 on 19 crystals without moments, the electronic permittivity was typically 2% from the measured one, and at worst 35% too low."}, "notes": ["The indices and the reflectance, at normal incidence, hold well below the gap and above the vibrations, and the polarisability is by Clausius and Mossotti's relation. A single permittivity is a mean over directions, and the single index and the reflectance follow from the mean electronic permittivity. The principal indices are listed lowest first, and the birefringence is their spread.", "Tensors have x along a and y in the plane of a and b, and a Born tensor is that of the atom at its site's listed position, with a row for each direction of the field. An element's sites are numbered in the structure's order.", "The structure's stability wasn't tested in HSE06.", "The values leave out spin–orbit coupling.", "The remaining notes are on the crystal's structure and ground state.", "r²SCAN+rVV10 puts Cu's and Ag's filled d levels too high, so such a compound's gap is typically 0.6 to 1.1 eV too narrow, and can close."], "caution": "Some of these results are doubtful; see the notes after them.", "structure": {"cell": {"a": 6.914, "b": 11.698, "c": 7.615, "beta": 113.77}, "sites": [["Ag", "4a", 0, 0.0663, 0], ["Ag", "4a", 0.0066, 0.2803, 0.4953], ["Te", "4a", 0.0223, 0.4003, 0.9991], ["Se", "4a", 0.2694, 0.116, 0.6681], ["S", "4a", 0.2272, 0.2358, 0.1386], ["S", "4a", 0.2601, 0.4576, 0.698]], "relaxed_in": "r²SCAN+rVV10", "starting_structure": "a calculated one from the Open Quantum Materials Database"}, "values": {"electronic_permittivity": 8.35, "refractive_index": 2.89, "principal_refractive_indices": [2.762, 2.949, 2.954], "birefringence": 0.192, "reflectance_below_the_gap": 0.236, "electronic_polarisability_Å3_per_formula_unit": 23.9, "electronic_permittivity_tensor": [[8.69, 0, 0.11], [0, 8.73, 0], [0.11, 0, 7.64]], "born_charges_e": [{"site": "Ag1", "mean": 1.21, "tensor": [[1.36, -0.11, 0.17], [0.03, 1.24, -0.2], [0.08, -0.08, 1.04]]}, {"site": "Ag2", "mean": 1.2, "tensor": [[1.3, -0.03, -0.1], [0.14, 1.27, -0.04], [0.08, -0.17, 1.02]]}, {"site": "Te", "mean": 2.93, "tensor": [[3.07, -0.15, -0.03], [0.07, 3.49, 0.4], [-0.29, 0.24, 2.23]]}, {"site": "Se", "mean": -1.54, "tensor": [[-1.9, -0.12, 0.36], [-0.04, -1.37, 0.27], [0.12, 0.15, -1.34]]}, {"site": "S1", "mean": -1.77, "tensor": [[-1.85, 0.92, -0.4], [0.77, -2.43, 0.67], [-0.09, 0.26, -1.04]]}, {"site": "S2", "mean": -2.03, "tensor": [[-1.97, 0.39, 0.01], [0.31, -2.19, 0.78], [0.09, 0.33, -1.91]]}]}, "ground_state": {"method": "r²SCAN+rVV10", "program": "dft", "energy_above_hull_meV_per_atom": 4, "magnetic_order": "none"}, "notes_on_the_results": {"notes": ["Those differ slightly, which adds to the error of any difference between the runs, and can by itself fail a check.", "The field's first k-mesh was too coarse, so HSE06's response is from a finer one.", "Where the gap without exact exchange is narrow or closed, as it is here, HSE06's electronic permittivity can be far off."]}, "run_times": {"this_property": ["HSE06 single point (12 atoms, 32 k-points): 45 s on 16 vCPUs (Intel Xeon).", "HSE06 DFPT permittivity and Born charges with their ground state (12 atoms, 32 k-points): 24 min on 32 vCPUs (Intel Xeon).", "r²SCAN DFPT permittivity and Born charges with their ground state (12 atoms, 32 k-points): 2.4 min on 16 vCPUs (Intel Xeon).", "r²SCAN DFPT permittivity and Born charges with their ground state (12 atoms, 100 k-points, further k-points of its own for the field's response): 94 s on 16 vCPUs (AMD EPYC).", "HSE06 DFPT permittivity and Born charges with their ground state (12 atoms, 5×5×5 k-mesh, further k-points of its own for the field's response): 10 min on 32 vCPUs (Intel Xeon).", "Together these used 19 vCPU-hours."]}}